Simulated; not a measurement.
{"fragment": "CH3Cl", "formula": "CH3Cl", "face": "Ti₅Si₃(0001)", "about": "Part of a network of reactions for the thermal atomic layer deposition of Ti5Si3 on itself. The slab was cut from the crystal at rev-vdW-DF2's lattice (a = 7.444, c = 5.105 Å), and is 7.7 Å thick, with its lowest 53% of atoms held and Si and Ti outermost. In rev-vdW-DF2 it had the lowest surface energy of 13 endings of 3 low-index faces that aren't polar, each in its smallest cell, at chemical potentials midway between those of the film's equilibria with its two neighbouring solids. It's a magnet in rev-vdW-DF2, with up to 0.3 μB on an atom, and the learned potentials that proposed its structures take no spin. In rev-vdW-DF2's tests of this slab with Cl, CO and an adatom, a finer k-mesh than the energies' moved an energy of adsorption by up to 0.005 eV (0.2%), and more held layers by 0.08 eV (3.8%), where the percentages are of those energies' mean size. The moments lie in the slab's held underside, and the calculated crystal has none. They vary by a few μB a cell with the method and the k-mesh, at little cost in energy. r²SCAN+rVV10 would make the clean slab a stronger magnet, and 10 meV an atom lower than without spin, but that state isn't used.", "method": "Plane-wave PAW DFT. rev-vdW-DF2 made the structures and vibrations, from starts that learned potentials proposed, and r²SCAN+rVV10, optB88-vdW and RPBE are single points on those structures. optB88-vdW is close kin to rev-vdW-DF2, so their agreement shows little, and RPBE has no dispersion, so it binds large fragments too weakly. A star marks what is adsorbed. Each fragment is alone in its cell on a clean face, where a film that grows is crowded and rough. Energies are electronic, with no zero-point energy unless they say so. The slab is Ti54Si36, with its lowest 48 atoms held, in a cell of 1.44 nm² by 25 Å, with a dipole correction. Its k-mesh is 2×2 shifted for structures and 3×3 shifted for energies, which are extrapolated from a Gaussian smearing of 0.2 eV. Each energy had a search for lower electronic states. rev-vdW-DF2's also tested for a magnet, and the other methods have spin only where it found one. Free molecules and solids were relaxed in rev-vdW-DF2 too, in cells and meshes of their own, and each method has one cutoff for them and the slab. Atoms count as bonded within 1.22 times the sum of their covalent radii plus 0.1 Å, and hollows of different stacking aren't told apart. Wavenumbers are with the slab held still, so by the reduced mass the stretch of a bond to one of its atoms is too low, by up to about half where that atom is much the lighter.", "search": "The learned potential PET-MAD relaxed 40 starts, which were made by docking it at random sites. It then tried 16 changes to the lowest. Another learned potential relaxed 96 more starts. DFT relaxed 5 of the proposed structures.", "known_errors": ["Against 9 binding energies of H, O and small molecules on Ru, Rh and Ir, derived from measurements, the mean absolute error was 0.33 eV (29% of the mean size) in rev-vdW-DF2, 0.49 (43%) in r²SCAN+rVV10, 0.33 (29%) in optB88-vdW and 0.29 (25%) in RPBE. In rev-vdW-DF2, all of them were too strong. RPBE's error is mostly that of NH₃ and two alkanes, which it binds too weakly or not at all. In rev-vdW-DF2, 7 differences between them of over 0.2 eV (0.61 on average) were 25% off, and 100% had the right sign. So rev-vdW-DF2 missed our pass mark (0.2 eV and 25%, with differences under 50% off and 85% right in sign). Trends between faces are barely tested. No measured case had a halogen, a precursor or a large ligand, or was on Mo or a compound.", "A random 75 early fragments were searched again, about three times as hard and from another seed. In rev-vdW-DF2 that found a state over 0.1 eV lower (3% of a mean formation energy) in 6 of them, by at most 0.8 eV. The larger ones among them had had about 50 to 65 starts on PET-MAD, where later ones have 112."], "first_starts_that_became_something_else_on_PET-MAD": {"CH3* + Cl*": 1}, "adsorption_energy_eV": {"reaction": "CH3Cl(g) → CH3Cl*", "rev-vdW-DF2": -0.77, "r²SCAN+rVV10": -0.82, "optB88-vdW": -0.79, "RPBE": -0.2, "range": "0.62 eV, 96% of their mean size (0.05 eV without RPBE)", "signs": "agree"}, "formation_energy_eV": {"reaction": "CH4(g) + HCl(g) → CH3Cl* + H2(g)", "rev-vdW-DF2": 0.08, "r²SCAN+rVV10": 0.12, "optB88-vdW": 0.03, "RPBE": 0.74, "range": "0.71 eV, 293% of their mean size (0.09 eV without RPBE)", "signs": "too near zero to tell"}, "desorption": {"about": "Whole, by detailed balance with an ideal gas, assuming that every collision sticks with no barrier, on 15 sites a nm². It may react sooner. The adsorbate's atoms vibrate harmonically on a rigid slab, with imaginary modes and those under 50 cm⁻¹ raised to that, which understates the entropy of what is loosely bound.", "°C": [200, 300, 400], "rev-vdW-DF2_zero_point_change_on_adsorbing_eV": 0.03, "free_energy_of_adsorption_at_10_Pa_eV": {"rev-vdW-DF2": [0.34, 0.56, 0.78], "r²SCAN+rVV10": [0.29, 0.51, 0.72], "optB88-vdW": [0.32, 0.54, 0.75]}, "log10_rate_constant_per_s": {"rev-vdW-DF2": [7.7, 9.0, 9.8], "r²SCAN+rVV10": [7.2, 8.5, 9.4], "optB88-vdW": [7.5, 8.7, 9.6], "range": [0.5, 0.5, 0.4]}, "unbound_at_this_structure_or_too_weakly_bound_for_a_rate_in": ["RPBE"]}, "in_rev-vdW-DF2": {"bonded": "Cl to 1 Ti", "bonds_to_the_slab_Å": {"Cl5–Ti(s)": [2.54]}, "own_bonds_Å": {"C1–H2": 1.09, "C1–H3": 1.09, "C1–H4": 1.09, "C1–Cl5": 1.82}, "bader_charge_e": -0.05, "bader_charges_e": {"C1": 0.09, "H2": 0.07, "H3": 0.06, "H4": 0.06, "Cl5": -0.33}, "work_function_eV": {"clean": 4.54, "with_it": 4.05}, "d_band_centre_of_the_bonded_atoms_when_clean_eV": 0.95, "moment_of_the_cell_μB": {"clean": 2.07, "with_it": 1.82}, "largest_move_of_a_slab_atom_Å": 0.15, "wavenumbers_cm-1": "54 61 74 119 138 186 613 981 986 1304 1403 1412 2969 3076 3091", "structure_Å": "C1 0.00 0.00 3.21; H2 -0.08 -0.98 2.73; H3 0.20 -0.08 4.28; H4 -0.87 0.62 3.00; Cl5 1.44 0.83 2.47; Ti(s) 1.26 0.86 -0.06"}, "doubts": ["Some of these results are doubtful; see the notes after them."], "notes_on_the_results": {"doubts": ["It has no spin in r²SCAN+rVV10, which would make the slab a stronger magnet. Its energy includes rev-vdW-DF2's change with spin less the clean slab's, of -0.01 eV.", "It had the program's warning on its electronic state: unconfirmed state.", "In DFT 2 of its 5 starts didn't stay whole, and the lowest of those became CH3* + Cl*, so this minimum may be a high and short-lived one, whose energy is no guide to how strongly the face binds it."]}, "run_times": ["a search for a fragment's poses with the learned potential PET-MAD (95 atoms): 200 s on 16 vCPUs (AMD EPYC).", "relaxations with a learned potential, and not DFT (95 atoms): 11 s on one shared H100.", "rev-vdW-DF2 relaxation of a slab, 6 runs (90 to 95 atoms): 360 to 3,723 s each on 16 vCPUs (AMD EPYC, Intel Xeon).", "rev-vdW-DF2 single point on a slab, with a search for lower electronic states, 5 runs (90 to 95 atoms): 38 to 9,352 s each on 16 vCPUs (AMD EPYC, Intel Xeon).", "r²SCAN+rVV10 single point on a slab, with a search for lower electronic states, 2 runs (90 to 95 atoms): 334 to 475 s each on 16 vCPUs (Intel Xeon).", "optB88-vdW single point on a slab, with a search for lower electronic states, 2 runs (90 to 95 atoms): 889 to 2,880 s each on 16 vCPUs (AMD EPYC, Intel Xeon).", "RPBE single point on a slab, with a search for lower electronic states, 2 runs (90 to 95 atoms): 1,131 to 1,175 s each on 16 vCPUs (AMD EPYC).", "rev-vdW-DF2 force constants of an adsorbate by finite differences in the DFT code (95 atoms): 1,080 s on 16 vCPUs (AMD EPYC)."]}